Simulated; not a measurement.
{"film": "amorphous HfO₂", "guest": "Al", "charge": "+3", "method": "Plane-wave PAW DFT in our DFT code, at Γ, in fixed periodic cells with one added atom of the guest. Many starts were proposed by a learned potential, and r²SCAN found every structure here, with a cutoff of 330 eV, coarse grids and a held total spin. Energies are single points at those structures, with a free spin and the program's search for lower electronic states, in r²SCAN, r²SCAN+rVV10 and PBEsol at 570 eV, and in HSE06 and DD-PBE0 at 510 eV. (The cutoffs are smooth, and the program's warnings quote their upper ends, 10% higher.) Another method may prefer another site, spin or path than r²SCAN's. DD-PBE0 is PBE0 with 1/ε∞ of exact exchange, here 0.23. A full shell with a wide gap was tested for a magnetic state only in r²SCAN. There is no spin–orbit coupling, and no thermal or zero-point term. A cell's highest filled and lowest empty Kohn–Sham levels are given where they lie at the guest, shifted for its images, which can put them outside the gap.", "cells": "The film is modelled by 6 periodic cells, with no surface, which were chosen from 12 for a low energy and a wide gap. First the learned potential PET-MAD-S 1.6 quenched them from the melt at a median rate of about 70 K/ps, with springs to keep hot anions from pairing. r²SCAN, in an earlier build of our DFT code, then aged each by keeping whichever of over 100 local disturbances lowered it, and r²SCAN+rVV10 relaxed it to zero stress. This record uses 4 of them.", "check_against_measurements": "This film and charge haven't been checked. In the method's main check, which it missed, singly charged ions' barriers in SiO₂ and As₂Se₃ were about a quarter too low. Six looser comparisons were from 56% too low to 31% too high, and four disputed or doubtful measurements were missed by factors of 2 to 9.", "known_errors": "Cells' barriers scatter by a median 21% of their mean. A missed chain leaves a barrier too high, and a missed site too low. Searched twice as hard from another seed, 11 barriers under 2.8 eV moved by a mean of 7% (37% at worst). Higher ones are usually too high: 11 moved by a mean of 12% (39% at worst), mostly downwards. The RPA, at r²SCAN's structures, differed from 113 full shells' barriers by a mean of 4%, and VASP's r²SCAN from 14 barriers by 1%. In cells four times as large, 9 barriers at charge +1 moved by a mean of 1.4%, and 3 other saddles weren't found again. Real films have rarer and deeper traps, and other defects, than a few small cells do.", "film_alone": {"atoms_in_a_cell": {"Hf": 36, "O": 72}, "density_g_per_cm3": 9.71, "r²SCAN_permittivity_at_Γ_as_a_median_of_three_cells": {"static": 19.0, "optical": 4.43}, "gap_at_Γ_eV": {"r²SCAN": 4.46, "r²SCAN+rVV10": 4.43, "PBEsol": 3.91, "HSE06": 5.57, "DD-PBE0": 6.14}}, "definitions": "A cell's barrier is the highest top on the lowest chain of hops found that takes the guest from its lowest site to a site at least 10 Å away, and counts from the lowest site. The search, in r²SCAN, pulled the guest from the low sites in many directions, ran elastic bands between some of them, converged the saddles that mattered, and relaxed to both sides of each. The other methods were run only at the first site and r²SCAN's one or two highest tops, so they can miss their own highest. It's that atom's own barrier, with no field and no other defect. The charge is the whole cell's, and the barrier has no correction for its images. The film's strain energy is that of its atoms as they stand, with the guest taken away, over the untouched film. Its lasting change compares the last site with the first, each emptied and relaxed. Two of the film's atoms count as bonded up to 0.33 Å over their covalent radii's sum, unless both are Si, Ge, B or P and they share two or more N, O or C neighbours. A bond is listed as broken or made only if their distance also changes by over 0.5 Å, and a metal's contacts with metals, Si or Ge aren't listed.", "this_charge's_mean_energy_over_the_stablest_at_mid-gap_eV": {"r²SCAN": 0.0, "HSE06": 0.0}, "methods_spread_percent_of_r²SCAN's": 8, "methods_agree_on_the_cells'_order": true, "by_cell": {"cell 1": {"search": "11 paths that a learned potential proposed, 535 pulls and 31 bands met 221 sites and 50 converged saddles, in 19,985 force calls, of which the last 4,891 gained little or nothing. It had gone on from a lower site that was found after it first ended.", "r²SCAN": {"lowest_site": {"film's_bonds_changed": {"broken": {"Hf–O": 6}, "made": {"Hf–O": 5}}, "neighbours_Å": "O 1.81, O 1.82, O 1.84, O 1.88, O 1.92, O 1.99", "guest's_Bader_charge_e": 2.59, "cell's_moment_μB": 0, "film's_strain_energy_eV": 5.05}, "highest_top": {"distance_from_the_lowest_site_Å": 3.6, "film's_bonds_changed_since_then": {"broken": {"Hf–O": 8}, "made": {"Hf–O": 9}}, "neighbours_Å": "O 1.76, O 1.78, O 1.78, O 1.81", "guest's_Bader_charge_e": 2.57, "cell's_moment_μB": 0, "film's_strain_energy_eV": 7.25}, "hops": [{"top_eV": 1.77, "neighbours_at_the_top_Å": "O 1.81, O 1.83, O 1.84, O 1.87, O 1.92", "next_site_eV": 0.17, "neighbours_there_Å": "O 1.79, O 1.85, O 1.87, O 1.87, O 1.93, O 1.96", "guest_moves_Å": 0.3, "film's_largest_move_Å": 3.6, "lesser_sites_passed": 2}, {"top_eV": 3.28, "neighbours_at_the_top_Å": "O 1.72, O 1.73, O 1.81, O 1.82", "next_site_eV": 2.29, "neighbours_there_Å": "O 1.78, O 1.82, O 1.83, O 1.85, O 1.87", "guest_moves_Å": 2.4, "film's_largest_move_Å": 1.3, "lesser_sites_passed": 1}, {"top_eV": 4.06, "neighbours_at_the_top_Å": "O 1.76, O 1.78, O 1.78, O 1.81", "next_site_eV": 1.95, "neighbours_there_Å": "O 1.74, O 1.75, O 1.77, O 1.77", "guest_moves_Å": 3.4, "film's_largest_move_Å": 1.2, "lesser_sites_passed": 2}, {"top_eV": 3.59, "neighbours_at_the_top_Å": "O 1.71, O 1.73, O 1.74, O 1.81", "next_site_eV": 1.87, "neighbours_there_Å": "O 1.73, O 1.73, O 1.81, O 1.93, O 2.02", "guest_moves_Å": 3.4, "film's_largest_move_Å": 1.2, "lesser_sites_passed": 3}, {"top_eV": 2.35, "neighbours_at_the_top_Å": "O 1.71, O 1.72, O 1.88, O 2.10, O 2.20, O 2.32", "next_site_eV": 0.61, "neighbours_there_Å": "O 1.71, O 1.76, O 1.76, O 1.77", "guest_moves_Å": 1.9, "film's_largest_move_Å": 0.4}, {"top_eV": 2.79, "neighbours_at_the_top_Å": "O 1.83, O 1.86, O 1.89, O 1.92, O 1.93", "next_site_eV": 2.65, "neighbours_there_Å": "O 1.82, O 1.87, O 1.87, O 1.88, O 2.00", "guest_moves_Å": 2.6, "film's_largest_move_Å": 0.4, "lesser_sites_passed": 1}], "film's_bonds_changed_at_the_end": {"broken": {"Hf–O": 5}, "made": {"Hf–O": 6}}, "lasting_change_in_the_film_eV": -0.21}}, "cell 2": {"search": "10 paths that a learned potential proposed, 345 pulls and 23 bands met 254 sites and 51 converged saddles, in 18,161 force calls, of which the last 4,539 gained little or nothing.", "r²SCAN": {"lowest_site": {"film's_bonds_changed": {"broken": {"Hf–O": 23}, "made": {"Hf–O": 26}}, "neighbours_Å": "O 1.84, O 1.87, O 1.95, O 1.99, O 2.03, O 2.05", "guest's_Bader_charge_e": 2.6, "cell's_moment_μB": 0, "film's_strain_energy_eV": 5.15, "atoms_within_3.6_Å_of_the_guest_xyz": "O -0.94 1.57 0.19; O 1.35 0.46 -1.21; O -1.29 -1.33 0.61; O -1.17 0.01 -1.61; O 1.30 -1.51 0.39; O 0.35 -0.02 2.02; O 2.37 1.52 0.96; Hf 0.01 -2.34 1.94; Hf -2.89 -0.88 -0.52; O 0.38 -2.24 -2.06; Hf 2.51 -0.27 1.95; Hf -1.65 2.13 -1.91; Hf 1.70 -0.86 -2.80"}, "highest_top": {"distance_from_the_lowest_site_Å": 4.1, "film's_bonds_changed_since_then": {"broken": {"Hf–O": 28}, "made": {"Hf–O": 26}}, "neighbours_Å": "O 1.76, O 1.79, O 1.82, O 1.92, O 2.22", "guest's_Bader_charge_e": 2.56, "cell's_moment_μB": 0, "film's_strain_energy_eV": 6.82}, "hops": [{"top_eV": 3.35, "neighbours_at_the_top_Å": "O 1.69, O 1.75, O 1.85, O 1.86, O 2.43", "next_site_eV": 2.17, "neighbours_there_Å": "O 1.73, O 1.85, O 1.85, O 1.88, O 1.89", "guest_moves_Å": 1.1, "film's_largest_move_Å": 2.6, "lesser_sites_passed": 3}, {"top_eV": 4.04, "top_is": "the highest point of a pull or a band, as no saddle converged", "neighbours_at_the_top_Å": "O 1.73, O 1.78, O 1.81, O 1.81, O 2.20, O 2.43", "next_site_eV": 1.47, "neighbours_there_Å": "O 1.82, O 1.85, O 1.87, O 1.89, O 1.91", "guest_moves_Å": 1.2, "film's_largest_move_Å": 1.6, "lesser_sites_passed": 1}, {"top_eV": 3.05, "neighbours_at_the_top_Å": "O 1.74, O 1.78, O 1.85, O 1.87, O 2.37", "next_site_eV": 1.25, "neighbours_there_Å": "O 1.78, O 1.83, O 1.85, O 1.86, O 2.08", "guest_moves_Å": 2.1, "film's_largest_move_Å": 1.6, "lesser_sites_passed": 3}, {"top_eV": 4.64, "neighbours_at_the_top_Å": "O 1.76, O 1.79, O 1.82, O 1.92, O 2.22", "next_site_eV": 2.96, "neighbours_there_Å": "O 1.77, O 1.85, O 1.87, O 1.90, O 1.95", "guest_moves_Å": 3.2, "film's_largest_move_Å": 1.1, "lesser_sites_passed": 2}, {"top_eV": 4.4, "neighbours_at_the_top_Å": "O 1.81, O 1.84, O 1.87, O 1.94, O 2.29", "next_site_eV": 1.02, "neighbours_there_Å": "O 1.74, O 1.82, O 1.82, O 1.94, O 1.97", "guest_moves_Å": 4.4, "film's_largest_move_Å": 1.2, "lesser_sites_passed": 4}, {"top_eV": 3.88, "top_is": "the highest point of a pull or a band, as no saddle converged", "neighbours_at_the_top_Å": "O 1.72, O 1.76, O 1.78, O 1.88", "next_site_eV": 2.04, "neighbours_there_Å": "O 1.76, O 1.82, O 1.83, O 1.87, O 2.00", "guest_moves_Å": 1.9, "film's_largest_move_Å": 0.8}], "film's_bonds_changed_at_the_end": {"broken": {"Hf–O": 24}, "made": {"Hf–O": 26}}, "lasting_change_in_the_film_eV": -0.18}}, "cell 3": {"search": "15 paths that a learned potential proposed, 246 pulls and 18 bands met 175 sites and 65 converged saddles, in 12,344 force calls, of which the last 5,004 gained little or nothing.", "r²SCAN": {"lowest_site": {"film's_bonds_changed": {"broken": {"Hf–O": 7}, "made": {"Hf–O": 4}}, "neighbours_Å": "O 1.80, O 1.81, O 1.91, O 1.93, O 1.94, O 2.10", "guest's_Bader_charge_e": 2.6, "cell's_moment_μB": 0, "film's_strain_energy_eV": 6.43}, "highest_top": {"distance_from_the_lowest_site_Å": 7.9, "film's_bonds_changed_since_then": {"broken": {"Hf–O": 10}, "made": {"Hf–O": 9}}, "neighbours_Å": "O 1.76, O 1.76, O 1.78, O 1.96, O 2.15, O 2.39", "guest's_Bader_charge_e": 2.58, "cell's_moment_μB": 0, "film's_strain_energy_eV": 8.21, "atoms_within_3.6_Å_of_the_guest_xyz": "O -1.74 0.22 0.08; O -0.08 -1.15 1.34; O 0.52 0.61 -1.59; O 1.91 0.23 0.39; O -0.07 1.58 1.44; O -0.24 -1.91 -1.42; Hf 1.78 2.06 -0.63; Hf -1.58 0.49 2.30; Hf 1.92 -1.69 1.38; Hf -2.53 0.30 -1.72; O -1.55 2.09 -1.92; Hf 0.52 -1.17 -3.13; O 0.55 3.54 -0.13"}, "hops": [{"top_eV": 2.58, "top_is": "the highest point of a pull or a band, as no saddle converged", "neighbours_at_the_top_Å": "O 1.68, O 1.73, O 1.74, O 1.78", "next_site_eV": 1.54, "neighbours_there_Å": "O 1.80, O 1.83, O 1.85, O 1.90, O 1.91", "guest_moves_Å": 2.4, "film's_largest_move_Å": 1.8, "lesser_sites_passed": 2}, {"top_eV": 3.27, "neighbours_at_the_top_Å": "O 1.73, O 1.74, O 1.79, O 1.79", "next_site_eV": 1.21, "neighbours_there_Å": "O 1.74, O 1.75, O 1.79, O 1.80", "guest_moves_Å": 4.4, "film's_largest_move_Å": 2.2, "lesser_sites_passed": 8}, {"top_eV": 2.56, "neighbours_at_the_top_Å": "O 1.76, O 1.77, O 1.79", "next_site_eV": 0.09, "neighbours_there_Å": "O 1.79, O 1.86, O 1.88, O 1.89, O 1.99", "guest_moves_Å": 2.2, "film's_largest_move_Å": 1.8, "lesser_sites_passed": 2}, {"top_eV": 3.34, "neighbours_at_the_top_Å": "O 1.83, O 1.84, O 1.84, O 1.86", "next_site_eV": 1.18, "neighbours_there_Å": "O 1.78, O 1.82, O 1.83, O 1.83, O 1.89", "guest_moves_Å": 3.8, "film's_largest_move_Å": 1.0}, {"top_eV": 3.08, "neighbours_at_the_top_Å": "O 1.66, O 1.69, O 1.75", "next_site_eV": 1.0, "neighbours_there_Å": "O 1.81, O 1.82, O 1.85, O 1.94, O 1.96", "guest_moves_Å": 3.9, "film's_largest_move_Å": 0.9, "lesser_sites_passed": 2}, {"top_eV": 3.37, "neighbours_at_the_top_Å": "O 1.76, O 1.76, O 1.78, O 1.96, O 2.15, O 2.39", "next_site_eV": 1.56, "neighbours_there_Å": "O 1.80, O 1.86, O 1.90, O 1.95, O 1.99", "guest_moves_Å": 6.5, "film's_largest_move_Å": 0.5, "lesser_sites_passed": 11}], "film's_bonds_changed_at_the_end": {"broken": {"Hf–O": 5}, "made": {"Hf–O": 8}}, "lasting_change_in_the_film_eV": -1.34}}}, "doubts": ["Some of these results are doubtful; see the notes after them."], "notes_on_the_results": {"doubts": ["In cell 4 the guest leaves the film damaged, so a lower way probably exists, which may be a collective one."]}, "run_times": ["further relaxations at one charge, in r²SCAN at the searches' cutoff, in our DFT code, 4 runs (109 atoms): 57 to 90 s each on one H200.", "a stretch of the search for hops, in r²SCAN at the searches' cutoff, in our DFT code, 19 runs (109 atoms): 1,660 to 10,409 s each on 16 vCPUs (AMD EPYC, AMD EPYC 9755, Intel Xeon, Intel Xeon 6975P-C).", "searches for saddles and their ends with a learned potential, and not DFT, 12 runs (109 atoms): 317 to 782 s each on one shared H100.", "saddles from proposed paths, in r²SCAN at the searches' cutoff, in our DFT code, 4 runs (109 atoms): 1,945 to 12,171 s each on 16 vCPUs (AMD EPYC, Intel Xeon).", "bands that could complete a lower chain, in r²SCAN at the searches' cutoff, in our DFT code, 6 runs (109 atoms): 32 to 61 s each on one H100.", "relaxations of the film with the guest taken out, in r²SCAN at the searches' cutoff, in our DFT code, 6 runs (108 atoms): 259 to 608 s each on 4 vCPUs (AMD EPYC, AMD EPYC 9755, Intel Xeon).", "single points in r²SCAN, with the search for lower states, in our DFT code, 17 runs (108 to 109 atoms): 87 to 978 s each on 8 vCPUs (AMD EPYC, AMD EPYC 9755, Intel Xeon).", "a stretch of the search for hops, in r²SCAN at the searches' cutoff, in our DFT code, 6 runs (109 atoms): 165 to 1,583 s each on one H100.", "saddles from proposed paths, in r²SCAN at the searches' cutoff, in our DFT code, 2 runs (109 atoms): 118 to 260 s each on one H100.", "single points in r²SCAN, then r²SCAN+rVV10, then PBEsol, with the search for lower states, in our DFT code, 9 runs (109 atoms): 157 to 499 s each on 8 vCPUs (AMD EPYC, AMD EPYC 9755, Intel Xeon).", "single points in HSE06, then DD-PBE0, with the search for lower states, in our DFT code, 4 runs (109 atoms): 17 to 24 s each on one H100.", "single point with r²SCAN, then the RPA, in our DFT code, 2 runs (109 atoms): 38 to 40 s each on one H100.", "single points in HSE06, then DD-PBE0, with the search for lower states, in our DFT code, 5 runs (109 atoms): 331 to 783 s each on 16 vCPUs (Intel Xeon).", "a stretch of the search for hops, in r²SCAN at the searches' cutoff, in our DFT code (109 atoms): 414 s on one H200."]}